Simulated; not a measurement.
{"step": "CH3CN* + O* → CH2CN* + OH*", "face": "Ni(111)", "about": "Part of a network of reactions for the thermal atomic layer deposition of Ni on itself. The slab was cut from the crystal at rev-vdW-DF2's lattice (a = 3.497 Å), and is 6.1 Å thick, with its lowest 50% of atoms held. It's a magnet in rev-vdW-DF2, with up to 0.7 μB on an atom, and the learned potentials that proposed its structures take no spin. In rev-vdW-DF2's tests of this slab with Cl, CO and an adatom, a finer k-mesh than the energies' moved an energy of adsorption by up to 0.01 eV (0.8%), a wider cell (where the site was the same) by 0.007 eV (0.4%), and more held layers by 0.01 eV (0.6%), where the percentages are of those energies' mean size. r²SCAN+rVV10 makes the clean slab a stronger magnet than rev-vdW-DF2 does (0.81 μB an atom against 0.65), and can stand apart on it: counted from CH₄ and H₂, it puts a C atom 0.48 eV higher, against at most 0.13 on the pure metals without spin.", "method": "Plane-wave PAW DFT in our DFT code. rev-vdW-DF2 made the structures and vibrations, from starts that learned potentials proposed, and r²SCAN+rVV10, optB88-vdW and RPBE are single points on those structures. optB88-vdW is close kin to rev-vdW-DF2, so their agreement shows little, and RPBE has no dispersion, so it binds large fragments too weakly. A star marks what is adsorbed. Each fragment is alone in its cell on a clean face, where a film that grows is crowded and rough. Energies are electronic, with no zero-point energy unless they say so. The slab is Ni64, with its lowest 32 atoms held, in a cell of 0.85 nm² by 22.5 Å, with a dipole correction. Its k-mesh is 2×2 shifted for structures and 3×3 shifted for energies, which are extrapolated from a Gaussian smearing of 0.2 eV. Each energy had a search for lower electronic states. rev-vdW-DF2's also tested for a magnet, and the other methods have spin only where it found one. Wavenumbers are with the slab held still, so by the reduced mass the stretch of a bond to one of its atoms is too low, by up to about half where that atom is much the lighter. Reactants and products are each at their lowest found, and apart, from runs that aren't among those timed here. Atoms count as bonded within 1.22 times the sum of their covalent radii plus 0.1 Å, and hollows of different stacking aren't told apart.", "search": "The learned potential PET-MAD began 18 scans and 40 guesses with the bonds half made, and refined the lowest, which it also tried at 24 other places. Another learned potential climbed from 32 copies of the lowest tops. DFT tried 4 of the lowest paths, and a lower one may exist. Moves between sites and conformers are taken to be faster than the step. One calculator jumped between all these structures, which is the likely cause of any warning on its trajectory's energy.", "known_errors": ["Against 15 barriers of small molecules on Ru, Rh, Ir and NiAl, derived from measurements (three are those of functionals that match molecular beams, one of them RPBE), the mean absolute error was 0.41 eV (46% of the mean size) in rev-vdW-DF2, 0.50 (55%) in r²SCAN+rVV10, 0.35 (39%) in optB88-vdW and 0.16 (18%) in RPBE. On average rev-vdW-DF2 put the 7 from the gas 0.56 eV (77%) too low, the 5 splittings on the surface 0.29 eV (31%) too low and the 3 recombinations 0.28 eV (22%) too high. In rev-vdW-DF2, 29 differences between them of over 0.2 eV (0.87 on average) were 58% off, and 86% had the right sign. So rev-vdW-DF2 missed our pass mark (0.2 eV and 25%, with differences under 50% off and 85% right in sign). RPBE met it. Trends between faces are barely tested. No measured case had a halogen, a precursor or a large ligand, or was on Mo or a silicide.", "A random 162 steps were searched again on PET-MAD alone, about three times as hard and from another seed. In rev-vdW-DF2 its top was over 0.1 eV lower (about 14% of a typical barrier) in 24, and that much higher in 11. Only 10 of the lower ones were converged saddles that lead to the products, and those were at most 0.5 eV lower.", "As a test of the program alone, VASP made r²SCAN+rVV10 single points on the same structures for 1099 steps of smaller fragments without spin. Its barriers differed from our DFT code's by a mean 0.004 eV (0.6% of their mean size), and by at most 0.03."], "outcome": "The top is a saddle that was converged on DFT's forces, with a negative curvature along its mode. DFT relaxations from its two sides gave the structures before and after it. Those could stop at 0.05 eV/Å, so either may be a shelf and no true minimum.", "top_above_the_reactants_eV": {"rev-vdW-DF2": 1.31, "r²SCAN+rVV10": 1.21, "optB88-vdW": 1.29, "RPBE": 1.34, "range": "0.13 eV, 10% of their mean size (0.10 eV without RPBE)"}, "reaction_energy_eV": {"rev-vdW-DF2": 0.58, "r²SCAN+rVV10": 0.37, "optB88-vdW": 0.6, "RPBE": 0.72, "range": "0.35 eV, 62% of their mean size (0.23 eV without RPBE)", "signs": "agree"}, "rates": {"about": "By transition-state theory, at kT/h over the highest in free energy of the top and the two sides, with no tunnelling, diffusion or count of equivalent paths. Where two fragments meet, a constant is per site, and is to be multiplied by both coverages. The adsorbate's atoms vibrate harmonically on a rigid slab, with imaginary modes and those under 50 cm⁻¹ raised to that, which understates the entropy of what is loosely bound.", "°C": [200, 300, 400], "forward": {"rev-vdW-DF2_zero_point_change_to_the_top_eV": -0.15, "rev-vdW-DF2_prefactor_over_the_top_at_300_°C_per_s": "2.7e+12", "log10_rate_constant_per_s": {"rev-vdW-DF2": [0.1, 2.3, 3.8], "r²SCAN+rVV10": [1.1, 3.2, 4.6], "optB88-vdW": [0.3, 2.4, 4.0], "RPBE": [-0.3, 2.0, 3.6], "range": [1.4, 1.2, 1.0], "range_without_RPBE": [1.0, 0.9, 0.8]}}, "backward": {"rev-vdW-DF2_zero_point_change_to_the_top_eV": -0.09, "rev-vdW-DF2_prefactor_over_the_top_at_300_°C_per_s": "1.5e+12", "log10_rate_constant_per_s": {"rev-vdW-DF2": [5.4, 6.6, 7.4], "r²SCAN+rVV10": [4.2, 5.6, 6.5], "optB88-vdW": [5.8, 6.9, 7.7], "RPBE": [6.5, 7.4, 8.1], "range": [2.3, 1.8, 1.6], "range_without_RPBE": [1.6, 1.3, 1.2]}}}, "in_rev-vdW-DF2": {"apart": {"CH3CN*": "C to 3 Ni; N to 3 Ni", "O*": "O to 3 Ni", "CH2CN*": "C to 1 Ni; C to 3 Ni; N to 3 Ni", "OH*": "O to 3 Ni"}, "along_the_path": {"before": {"eV_against_the_top_on_the_structures_mesh": -1.37, "parting_C1–H2_Å": 1.1, "forming_H2–O7_Å": 2.96, "bonded": "C to 3 Ni; N to 3 Ni; O to 3 Ni"}, "top": {"eV_against_the_top_on_the_structures_mesh": 0.0, "parting_C1–H2_Å": 1.49, "forming_H2–O7_Å": 1.17, "bonded": "C to 1 Ni; N to 3 Ni; O to 3 Ni"}, "after": {"eV_against_the_top_on_the_structures_mesh": -0.23, "parting_C1–H2_Å": 2.73, "forming_H2–O7_Å": 0.98, "bonded": "C to 1 Ni; N to 3 Ni; O to 3 Ni"}}, "at_the_top": {"bonds_to_the_slab_Å": {"C5–Ni(s)": [1.95], "N6–Ni(s)": [1.9, 1.94, 2.01], "O7–Ni(s)": [1.9, 1.92, 1.95]}, "own_bonds_Å": {"C1–H3": 1.09, "C1–H4": 1.1, "C1–C5": 1.38, "C5–N6": 1.27, "H2–O7": 1.17}, "bader_charge_e": -1.2, "bader_charges_e": {"C1": -0.09, "H2": 0.46, "H3": 0.07, "H4": 0.06, "C5": 0.47, "N6": -1.17, "O7": -1.01}, "work_function_eV": {"clean": 5.33, "with_it": 4.79}, "d_band_centre_of_the_bonded_atoms_when_clean_eV": -1.46, "moment_of_the_cell_μB": {"clean": 41.45, "with_it": 41.11}, "largest_move_of_a_slab_atom_Å": 0.12, "wavenumbers_cm-1": "1171i 135 181 257 285 305 326 402 431 452 554 594 857 990 1002 1167 1253 1384 1693 3003 3091", "structure_Å": "C1 0.00 0.00 2.99; H2 -1.04 0.72 2.20; H3 -0.62 -0.89 3.14; H4 0.32 0.52 3.90; C5 0.90 -0.04 1.94; N6 1.92 0.45 1.35; O7 -1.70 1.05 1.29; Ni(s) 0.69 -0.46 0.05; Ni(s) 3.18 -0.37 0.12; Ni(s) 1.95 1.83 0.06; Ni(s) -1.80 -0.40 0.05; Ni(s) -3.05 1.80 0.11; Ni(s) -0.54 1.83 0.01"}}, "run_times": ["a search for a fragment's poses with the learned potential PET-MAD (70 atoms): 341 s on 16 vCPUs (AMD EPYC).", "a search for a step's saddles with the learned potential PET-MAD (71 atoms): 1,378 s on 16 vCPUs (Intel Xeon).", "rev-vdW-DF2 search for a saddle and its ends in our DFT code, with the learned potential PET-MAD choosing the steps, 2 runs (71 atoms): 1,014 to 2,220 s each on 16 vCPUs (AMD EPYC, Intel Xeon).", "rev-vdW-DF2 relaxation of a slab in our DFT code (64 atoms): 78 s on 16 vCPUs (AMD EPYC).", "rev-vdW-DF2 single point on a slab in our DFT code, with a search for lower electronic states, 3 runs (64 to 71 atoms): 145 to 168 s each on 16 vCPUs (AMD EPYC, Intel Xeon).", "r²SCAN+rVV10 single point on a slab in our DFT code, with a search for lower electronic states, 2 runs (64 to 71 atoms): 550 to 1,731 s each on 16 vCPUs (Intel Xeon).", "optB88-vdW single point on a slab in our DFT code, with a search for lower electronic states, 2 runs (64 to 71 atoms): 158 to 671 s each on 16 vCPUs (AMD EPYC, Intel Xeon).", "RPBE single point on a slab in our DFT code, with a search for lower electronic states, 2 runs (64 to 71 atoms): 141 to 316 s each on 16 vCPUs (AMD EPYC, Intel Xeon).", "searches for saddles and their ends with a learned potential, and not DFT (71 atoms): 19 s on one shared H100.", "rev-vdW-DF2 force constants of an adsorbate by finite differences in our DFT code, 2 runs (71 atoms): 556 to 825 s each on 16 vCPUs (AMD EPYC, Intel Xeon)."]}